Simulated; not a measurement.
{"formula": "Sc3In3ZrSe8", "space_group": "R-3m", "property": "point defect", "of": {"defect": "interstitial H"}, "method": {"name": "HSE06 supercell at one k-point, with the atoms held where r²SCAN+rVV10 left them after a search in PBEsol, and corrected for its size", "program": "VASP 6.6.1, with our DFT code for the band gap and the permittivities, and pydefect 0.10.1 for the correction", "known_error": "Hydrogen's levels were 0.09 eV from measured ones on average in eight semiconductors; those tests had no host whose gap r²SCAN closes."}, "notes": ["A shallow level's depth isn't the hybrid's own, since the model takes its mass and permittivity from the study in r²SCAN."], "caution": "Some of these results are doubtful; see the notes after them.", "values": {"host_band_gap_eV": 0.29, "stable_charges": [0, -1], "transition_levels": [{"charges": "0/-1", "above_valence_band_eV": 0.0, "below_conduction_band_eV": 0.29, "kind": "shallow acceptor"}]}, "structure": {"cell": {"a": 7.719, "c": 22.773}, "sites": [["Sc", "9d", 0.5, 0, 0.5], ["In", "9e", 0.5, 0, 0], ["Zr", "3b", 0, 0, 0.5], ["Se", "6c", 0, 0, 0.2335], ["Se", "18h", 0.1662, 0.8338, 0.568]], "relaxed_in": "r²SCAN+rVV10", "starting_structure": "a calculated one from the Alexandria database"}, "ground_state": {"method": "r²SCAN+rVV10", "program": "our DFT code", "energy_above_hull_meV_per_atom": 26, "magnetic_order": "none"}, "notes_on_the_results": {"notes": ["Charges from +1 to −1 were calculated, in a supercell of 60 atoms whose images lie 11.7 Å apart. There, at one mean-value k-point, away from Γ, VASP relaxed twelve defect structures with PBEsol, and then, with r²SCAN+rVV10, the best at each charge that the defect held. A relaxation stops, often at its first step in the second functional, once it is predicted to gain under 4 meV more in the first or 8 meV in the second, and that gain is counted. One that runs out of steps may have up to 50 meV left. The size correction (after Kumagai and Oba) uses a static permittivity of 26 to 39 by axis, from our DFT code's perturbation theory with r²SCAN. That functional gives this crystal next to no gap, so the permittivity is a rough one, from a coarse k-mesh that avoids the points of high symmetry, and with the response to a field in HSE06.", "VASP then ran HSE06 on two of the defect's structures and on the perfect cell, with the atoms held. Those are the states that were stable in r²SCAN or might become so, and the hybrid hasn't tested any other charge. The valence-band top is the perfect cell's highest level, moved by r²SCAN's step from its k-point to the true top, and the gap of 0.3 eV is HSE06's by our DFT code.", "As the Fermi level rises through the gap, the defect's charge goes from 0 to −1. (0/−1) is shallow: no deeper state of its hole was found, and a hydrogen-like model with a calculated band mass of 0.22 free-electron masses binds it by under 0.01 eV. No positive state was found to be stable in the gap.", "Counting from the valence-band top, the study from r²SCAN+rVV10's energies, in the same gap, has (0/−1) shallow, under 0.01 eV from the valence-band top by a hydrogen-like model.", "At a charge of −1, it has 1 Zr at 1.95 Å and 2 Sc at 2.13 Å.", "In HSE06 some of the charge is in a band at a charge of 0, so that state is left out.", "These further numbers aren't settled. A state at a charge of 0 isn't counted, since some of the charge is in a band. If it is counted, then by HSE06's own states, at 0 and −1, (0/−1) lies 0.48 eV inside the valence band. The energy of so spread a hole depends on the cell. At its one k-point, the perfect crystal's highest filled level lies 0.63 eV below the valence-band top, and the hole gains up to 0.08 eV by exchange with itself.", "Only its likeliest places were calculated, so a lower one may have been missed. With so narrow a gap in r²SCAN the bands are far from parabolic, so the band mass is rough, and so is a shallow level's depth. Only the nearest neighbours are listed, so longer bonds may be left out.", "In r²SCAN+rVV10 the crystal's bands meet or nearly do, so its step to the valence-band top is rough.", "The remaining notes are on the crystal's structure and ground state.", "The ground state's bands, in r²SCAN+rVV10, touch or overlap only slightly, and that functional can close a real gap."]}, "run_times": {"this_property": ["Our DFT code, r²SCAN single point, 2 runs (15 atoms): 10 s (25 k-points) and 17 s (100 k-points) on 4 vCPUs (AMD EPYC).", "Our DFT code, r²SCAN single point (15 atoms, 245 k-points): 9 s on 16 vCPUs (AMD EPYC).", "Our DFT code, r²SCAN single point with band energies, 2 runs (15 atoms, 4×4×4 k-mesh): 11 s (bands at 51 k-points) and 30 s (bands at 249 k-points) on 16 vCPUs (AMD EPYC).", "Our DFT code, r²SCAN single point with band energies, 2 runs (15 atoms, 4×4×4 k-mesh): 16 s (bands at 7 k-points) and 23 s (bands at 17 k-points) on 4 vCPUs (AMD EPYC).", "Our DFT code, HSE06 single point with band energies, 2 runs (15 atoms, 50 k-points): 2.0 min (bands at 1 k-point) and 4.1 min (bands at 3 k-points) on 16 vCPUs.", "Our DFT code, r²SCAN single point with band energies (15 atoms, 4×4×4 k-mesh, bands at 4 k-points): 20 s on 4 vCPUs (Intel Xeon).", "Our DFT code, r²SCAN DFPT permittivity and Born charges with their ground state (15 atoms, 25 k-points): 6.4 min on 16 vCPUs (Intel Xeon).", "Our DFT code, HSE06 DFPT permittivity and Born charges with their ground state (15 atoms, 25 k-points): 63 min on 32 vCPUs (Intel Xeon).", "Our DFT code, r²SCAN DFPT Γ-point phonons with their ground state (15 atoms, 25 k-points): 32 min on 16 vCPUs (Intel Xeon).", "pydefect, finite-size charge corrections, 13 runs: 2 to 4 s each on 4 vCPUs, summing to 37 s.", "Its runs, timed or not, include those on the perfect crystal, and the semilocal search for the defect's structures."]}}